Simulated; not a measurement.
{"reaction": "Cu(dmap)2 + H2O → Cu(OH)(dmap) + Hdmap", "what": "Exchange of dmap in bis(1-dimethylamino-2-propoxo)copper with H2O, in the gas", "ligands": {"dmap": "1-dimethylamino-2-propoxo", "OH": "hydroxo"}, "about": "Each species is calculated as one uncharged molecule in vacuum, in its lowest form found, whatever its form in a real solid, liquid or vapour. Molecules are chosen to fill series, and some have never been made.", "series": ["Exchange of dmap in M(dmap)2 with H2O, in the gas", "Exchange of X in CuX2 with H2O, in the gas", "Exchange of dmap in Cu(dmap)2 with a co-reactant, in the gas"], "method": {"program": "The DFT code, in Gaussian basis sets, with all electrons and scalar relativity (X2C).", "structures": "Shapes, conformers and spins were searched with the learned potential OrbMol-v2. The lowest few of each spin were then relaxed in PBE0-D3(BJ), which also gave the harmonic vibrations. That used x2c-TZVPPall on C and H, and the energies' basis on other atoms.", "energies": "Single points on those structures, each with a search for lower electronic states, in x2c-TZVPPall (quadruple zeta from K on) with added diffuse functions, and with no counterpoise correction. Open shells are unrestricted, and so is a singlet where that lowers it. Each species has the spin that is lowest in ωB97M-V, which is the main method. ωB97M(2) is a double hybrid. Its second-order term can fail badly for a partly filled d shell, above all in the first row.", "thermal_terms": "An ideal gas at 1 bar, of rigid rotors with PBE0-D3(BJ)'s unscaled harmonic vibrations. The entropy of modes under about 100 cm⁻¹ is damped by Grimme's formula. Only one conformer counts, so entropies and free energies of floppy molecules are rough. All the methods share these terms, and the spin–orbit shift.", "charges_and_bond_orders": "Intrinsic charges and spin populations come from the DFT code's own form of intrinsic atomic orbitals, and bond orders are Wiberg–Mayer indices in similar orbitals.", "spin_orbit_coupling": "Only degenerate radicals' first-order lowering is counted, from their PBE0 orbitals, or for a free atom from the DFT code's built-in PBE atom."}, "check_against_measurements": "This reaction counts as unchecked, as the check had too few cases like it. On 30 measured exchange enthalpies (nearly all the mean, per ligand, of replacing all of a centre's halides, methyls or hydrides with HF or water), ωB97M-V is off by a mean of 5 kJ/mol (11%), and passes the marks that were set beforehand.", "check_of_the_search": "Of 139 random reactions that were searched again, with 2.5 times the effort and other random starts, 0 of 263 species and 2 of 32 saddles came out over 4 kJ/mol lower. The largest fall in a barrier was 41 kJ/mol (13%). The reaction enthalpies moved by a mean of 0.1 kJ/mol (0.04%). That leaves out 1 whose repeat hadn't ended.", "products_less_reactants": {"enthalpy_at_298_K_kJ_per_mol": {"ωB97M-V": 90.9, "PBE0-D3(BJ)": 86.1, "r²SCAN-D4": 92.0, "ωB97M(2)": 98.6}, "agreement": "The 4 values agree on its sign. They span 13 kJ/mol, or 14% of ωB97M-V's.", "its_parts_kJ_per_mol": {"ωB97M-V electronic energy": 89.9, "spin–orbit shift": 0.0, "PBE0-D3(BJ) zero-point energy": 3.7, "heating to 298 K": -2.8}, "PBE0-D3(BJ)_entropy_at_298_K_J_per_mol_K": 69, "ωB97M-V_Gibbs_energy_at_1_bar_kJ_per_mol": {"298 K": 70, "500 K": 56, "700 K": 41}, "D3(BJ)_dispersion's_part_of_PBE0's_value_kJ_per_mol": 17.7}, "barrier": {"path": "One step, in the reactant's spin, in which one molecule of the co-reactant binds to the centre, and passes a hydrogen to the leaving ligand's donor atom. No other mechanism was searched, and one may be faster. Any complex of the two reactants isn't calculated here. Where a Lewis acid meets a base such as NH3 or H2O, the barrier from their complex can be higher by 100 kJ/mol or more.", "search": "It's the lowest found in 24 tries with the learned potential OrbMol-v2, refined in PBE0-D3(BJ). Only the potential's own saddle, which lies close by, was followed downhill to both sides.", "check_against_measurements": "This kind of step is unchecked, as the check had no such case. A check on 9 measured activation energies (of β-hydride elimination from alkyls of B, Al and Ga, and of the decay of SiH4, Si2H6 and GeH4) missed its marks, as only 5 gave a saddle in PBE0. With ωB97M-V added for such saddles, 9 of the same cases give one, and ωB97M-V is off by a mean of 10 kJ/mol (6.3%), and most on Si2H6, whose saddle lies under its products. Its changes between like molecules are 83% off, and too few are clear for a verdict.", "notes": ["In enthalpy the saddle lies below the separate products, so parting those takes more than this barrier."], "from_the_separate_reactants_to_the_saddle_without_tunnelling": {"enthalpy_at_298_K_kJ_per_mol": {"ωB97M-V": 1.5, "PBE0-D3(BJ)": 1.5, "r²SCAN-D4": -1.8, "ωB97M(2)": 8.5}, "agreement": "The 4 values leave its sign open, as at least one is within 4 kJ/mol of zero. They span 10 kJ/mol.", "its_parts_kJ_per_mol": {"ωB97M-V electronic energy": 5.8, "spin–orbit shift": 0.0, "PBE0-D3(BJ) zero-point energy": 1.6, "heating to 298 K": -5.9}, "PBE0-D3(BJ)_entropy_at_298_K_J_per_mol_K": -160, "ωB97M-V_Gibbs_energy_at_1_bar_kJ_per_mol": {"298 K": 49, "500 K": 82, "700 K": 114}, "D3(BJ)_dispersion's_part_of_PBE0's_value_kJ_per_mol": -13.6}, "saddle_in_PBE0-D3(BJ)": {"imaginary_wavenumber_cm⁻¹": 498, "breaking": [{"bond": "O–H", "length_Å": 1.279, "order": 0.38}, {"bond": "Cu–O", "length_Å": 2.206, "order": 0.14}], "forming": [{"bond": "O–H", "length_Å": 1.142, "order": 0.48}, {"bond": "Cu–O", "length_Å": 2.139, "order": 0.17}], "moving_hydrogen's_intrinsic_charge_e": 0.34, "centre's_intrinsic_charge_e": 1.22, "atoms_Å": "Cu 0.000 0.000 0.000; O 1.328 0.016 -1.761; C 2.622 -0.334 -1.348; C 3.676 0.243 -2.274; C 2.859 0.144 0.081; N 1.774 -0.268 0.982; C 1.892 -1.677 1.354; C 1.749 0.562 2.186; H 2.698 -1.430 -1.380; H 3.504 -0.102 -3.294; H 3.624 1.334 -2.269; H 4.683 -0.058 -1.972; H 2.875 1.235 0.077; H 3.823 -0.217 0.463; H 1.922 -2.297 0.459; H 2.810 -1.846 1.931; H 1.019 -1.954 1.942; H 2.682 0.455 2.754; H 0.906 0.254 2.803; H 1.615 1.602 1.891; O -0.977 -0.749 1.420; C -2.259 -1.136 1.088; C -3.209 -0.949 2.259; C -2.740 -0.328 -0.113; N -1.680 -0.271 -1.131; C -1.510 -1.556 -1.810; C -1.946 0.766 -2.119; H -2.291 -2.209 0.812; H -3.228 0.102 2.558; H -2.861 -1.536 3.110; H -4.226 -1.267 2.012; H -2.924 0.698 0.215; H -3.668 -0.727 -0.547; H -0.666 -1.482 -2.494; H -2.418 -1.823 -2.365; H -1.302 -2.336 -1.080; H -1.104 0.834 -2.807; H -2.858 0.539 -2.686; H -2.074 1.724 -1.618; O 0.642 1.951 -0.598; H 1.094 1.078 -1.415; H 0.045 2.587 -0.988"}}, "rates": {"method": "Transition-state theory for this one path, with no tunnelling or recrossing, for a free precursor molecule in 100 Pa of the co-reactant. It's capped where the step or its reverse would outrun the collisions of hard spheres 5 Å across. Where the two bind by over about 90 kJ/mol, most of the precursor can be held as their complex, and reacts more slowly than this. It's the forward rate alone, in the high-pressure limit, so a small molecule at a reactor's pressure can be far slower, and a surface far faster. The rates aren't checked against measurements, and an error of 10 kJ/mol changes one 8-fold at 300 °C. The methods share their entropies, whose error can be tenfold too, and isn't in the spread.", "200 °C": {"log10_of_the_rate_per_s": {"ωB97M-V": 0.3, "PBE0-D3(BJ)": 0.8, "r²SCAN-D4": 0.2, "ωB97M(2)": -0.6}, "spread_across_methods_in_powers_of_ten": 1.4, "in_ωB97M-V": {"set_by": "the products' parting", "ΔH_kJ_per_mol": 90, "log10_of_the_prefactor_of_exp(−ΔH/RT)_per_s": 10.2}}, "300 °C": {"log10_of_the_rate_per_s": {"ωB97M-V": 1.6, "PBE0-D3(BJ)": 1.6, "r²SCAN-D4": 1.9, "ωB97M(2)": 0.9}, "spread_across_methods_in_powers_of_ten": 0.9, "in_ωB97M-V": {"set_by": "the saddle", "ΔH_kJ_per_mol": 2, "log10_of_the_prefactor_of_exp(−ΔH/RT)_per_s": 1.7}}, "400 °C": {"log10_of_the_rate_per_s": {"ωB97M-V": 1.7, "PBE0-D3(BJ)": 1.7, "r²SCAN-D4": 1.9, "ωB97M(2)": 1.1}, "spread_across_methods_in_powers_of_ten": 0.8, "in_ωB97M-V": {"set_by": "the saddle", "ΔH_kJ_per_mol": 3, "log10_of_the_prefactor_of_exp(−ΔH/RT)_per_s": 1.9}}}, "species": [{"species": "Cu(dmap)2", "name": "bis(1-dimethylamino-2-propoxo)copper", "formula": "C10H24CuN2O2", "spin": "doublet", "⟨S²⟩_in_ωB97M-V": 0.753, "starts_relaxed": {"by the learned potential": 32, "by DFT, until clearly higher": 1}, "in_PBE0-D3(BJ)": {"bonds_to_the_centre": [{"ligand": "dmap", "count": 2, "binds": "by 2 of its 2 possible donor atoms", "distances_Å": {"Cu–O": 1.863, "Cu–N": 2.061}, "sum_of_those_bonds'_orders": 0.64, "ligand's_intrinsic_charge_e": -0.59}], "angles_degrees": {"N–Cu–N": [179], "N–Cu–O": [87, 93], "O–Cu–O": [177]}, "centre's_charge_e": {"intrinsic": 1.18, "Bader": 1.1}, "centre's_intrinsic_spin_population": 0.64, "dipole_moment_D": 0.18, "highest_filled_level_eV": -5.54, "orbital_gap_eV": 4.61, "zero_point_energy_kJ_per_mol": 907.8, "entropy_at_298_K_J_per_mol_K": 567, "strongest_harmonic_infrared_bands_[cm⁻¹,km/mol]": [[969, 114], [1180, 213], [2880, 194], [3009, 298], [3113, 124]], "atoms_Å": "Cu 0.000 0.000 0.000; O 1.089 0.201 -1.498; C 2.439 0.094 -1.224; C 3.267 0.861 -2.239; C 2.713 0.617 0.184; N 1.729 0.058 1.119; C 2.037 -1.323 1.481; C 1.585 0.864 2.326; H 2.770 -0.963 -1.265; H 3.070 0.477 -3.240; H 2.990 1.918 -2.222; H 4.339 0.773 -2.040; H 2.570 1.701 0.174; H 3.737 0.407 0.525; H 2.135 -1.930 0.582; H 2.976 -1.377 2.047; H 1.222 -1.716 2.087; H 2.507 0.851 2.921; H 0.755 0.470 2.911; H 1.357 1.893 2.051; O -1.080 -0.304 1.487; C -2.394 -0.594 1.172; C -3.328 -0.207 2.305; C -2.783 0.143 -0.107; N -1.731 -0.031 -1.116; C -1.792 -1.343 -1.753; C -1.756 1.013 -2.134; H -2.529 -1.680 0.995; H -3.245 0.864 2.506; H -3.046 -0.743 3.212; H -4.370 -0.444 2.074; H -2.837 1.210 0.123; H -3.758 -0.175 -0.501; H -0.931 -1.454 -2.411; H -2.717 -1.451 -2.336; H -1.763 -2.127 -0.997; H -0.880 0.901 -2.771; H -2.672 0.954 -2.736; H -1.712 1.990 -1.654"}}, {"species": "H2O", "name": "water", "formula": "H2O", "smiles": "O", "spin": "singlet"}, {"species": "Cu(OH)(dmap)", "name": "(1-dimethylamino-2-propoxo)(hydroxo)copper", "formula": "C5H13CuNO2", "spin": "doublet", "⟨S²⟩_in_ωB97M-V": 0.754, "starts_relaxed": {"by the learned potential": 32, "by DFT, until clearly higher": 3}, "in_PBE0-D3(BJ)": {"bonds_to_the_centre": [{"ligand": "OH", "count": 1, "distances_Å": {"Cu–O": 1.785}, "bond_order": 0.53, "relaxed_force_constant_N_per_m": 308, "ligand's_intrinsic_charge_e": -0.68}, {"ligand": "dmap", "count": 1, "binds": "by 2 of its 2 possible donor atoms", "distances_Å": {"Cu–O": 1.809, "Cu–N": 2.026}, "sum_of_those_bonds'_orders": 0.76, "ligand's_intrinsic_charge_e": -0.52}], "angles_degrees": {"N–Cu–O": [88, 110], "O–Cu–O": [161]}, "centre's_charge_e": {"intrinsic": 1.2, "Bader": 1.1}, "centre's_intrinsic_spin_population": 0.67, "dipole_moment_D": 4.84, "highest_filled_level_eV": -6.56, "orbital_gap_eV": 4.11, "zero_point_energy_kJ_per_mol": 488.6, "entropy_at_298_K_J_per_mol_K": 446, "strongest_harmonic_infrared_bands_[cm⁻¹,km/mol]": [[683, 181], [742, 70], [1179, 75], [2904, 78], [3022, 86]], "atoms_Å": "Cu 0.000 0.000 0.000; O -1.163 1.350 -0.113; H -1.899 1.212 -0.708; O 0.824 -1.507 0.568; C 2.147 -1.614 0.167; C 2.562 -3.068 0.052; C 2.320 -0.899 -1.170; N 1.643 0.410 -1.111; C 1.323 0.929 -2.437; C 2.424 1.396 -0.363; H 2.819 -1.135 0.904; H 1.935 -3.579 -0.683; H 3.610 -3.167 -0.244; H 2.426 -3.563 1.014; H 3.371 -0.774 -1.460; H 1.814 -1.488 -1.940; H 2.238 1.131 -3.007; H 0.750 1.849 -2.331; H 0.723 0.200 -2.980; H 2.655 1.013 0.630; H 1.842 2.311 -0.262; H 3.363 1.617 -0.884"}}, {"species": "Hdmap", "name": "1-dimethylamino-2-propanol", "formula": "C5H13NO", "smiles": "C[C@H](O)CN(C)C", "spin": "singlet"}], "run_times": ["search over shapes, conformers and spins, with the learned potential OrbMol-v2, 4 runs (3 to 39 atoms): 13 to 366 s each on 4 vCPUs (AMD EPYC).", "PBE0-D3(BJ) relaxations and vibrations, in the DFT code (39 atoms): 515 s on 16 vCPUs (AMD EPYC).", "single points in four functionals, with PBE0's charges and bond orders, in the DFT code, 2 runs (39 to 42 atoms): 255 to 407 s each on 16 vCPUs (AMD EPYC).", "PBE0-D3(BJ) relaxations and vibrations, in the DFT code (3 atoms): 7 s on 4 vCPUs (AMD EPYC).", "single points in four functionals, with PBE0's charges and bond orders, in the DFT code (3 atoms): 13 s on 4 vCPUs (AMD EPYC).", "PBE0-D3(BJ) relaxations and vibrations, in the DFT code, 2 runs (20 to 22 atoms): 37 to 608 s each on 8 vCPUs (AMD EPYC).", "single points in four functionals, with PBE0's charges and bond orders, in the DFT code, 2 runs (20 to 22 atoms): 79 to 236 s each on 8 vCPUs (AMD EPYC).", "search for the saddle point, with the learned potential OrbMol-v2 (42 atoms): 1,365 s on 4 vCPUs (AMD EPYC).", "PBE0-D3(BJ) saddle search and vibrations, in the DFT code (42 atoms): 938 s on 16 vCPUs (AMD EPYC)."]}